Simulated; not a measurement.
{"formula": "NiPt2Cu", "space_group": "R-3m", "property": "magnetic ground state among collinear orders", "method": {"name": "r²SCAN", "program": "dft", "known_error": "On metals of V to Ni other than oxides and halides in our tests, it told rightly whether a magnet has a net moment or is an antiferromagnet in 82 of 96, made strong magnets' net moments 14% too large on average, and gave moments to 13 of 22 that have no magnetic order. Its competing phases and elements may have used one too. Put on one zero, their energies agreed within 0.13 meV per atom in nine of ten, but about one magnetic run in fifty ended in another state."}, "notes": ["The moments are spins alone, and a site's is that within a sphere whose radius is about 0.4 of its atom's shortest bond.", "The values with spin–orbit coupling rest on a further run, with no atom moved and the spins started along c. All the others leave it out.", "Moments that are too large can reverse the polarisation's sign, as they do in iron.", "In our tests r²SCAN made most magnetic metals' net moments too large, a few by over half. A weak moment can be several times too large, and even a large one may not be real."], "caution": "Some of these results are doubtful; see the notes after them.", "structure": {"cell": {"a": 2.718, "c": 25.35}, "sites": [["Ni", "3a", 0, 0, 0], ["Pt", "6c", 0, 0, 0.2511], ["Cu", "3b", 0, 0, 0.5]], "relaxed_in": "r²SCAN", "starting_structure": "a calculated one from the Alexandria database"}, "values": {"magnetic_order": "ferromagnetic", "kind_of_order_is_decided_in_this_method": true, "net_moment_μB_per_formula_unit": 1.3, "magnetisation_T": 0.28, "site_moments_μB": {"Ni": 1.04, "Pt": 0.16, "Cu": 0.03}, "spin_polarisation_at_fermi_level_percent": -47, "with_spin_orbit": {"sizes_of_spin_moments_μB": {"Ni": 1.02, "Pt": 0.15}, "net_spin_moment_μB_per_formula_unit": 1.25}, "without_it_on_the_same_k_points": {"sizes_of_spin_moments_μB": {"Ni": 1.04, "Pt": 0.15}, "net_spin_moment_μB_per_formula_unit": 1.28}, "list_of_orders": [{"order": "parallel spins", "energy_meV_per_magnetic_atom": 0}, {"order": "spins opposed in none of the Ni–Ni pairs at 2.71 Å and half at 8.62 Å", "energy_meV_per_magnetic_atom": 14.5}, {"order": "spins opposed in none of the Ni–Ni pairs at 2.71 Å and all at 8.62 Å", "energy_meV_per_magnetic_atom": 34}, {"order": "spins opposed in 1/3 of the Ni–Ni pairs at 2.71 Å and 5/6 at 8.62 Å", "energy_meV_per_magnetic_atom": 63}]}, "ground_state": {"method": "r²SCAN", "program": "dft", "energy_above_hull_meV_per_atom": 25}, "notes_on_the_results": {"notes": ["By their coarse meshes of k-points, the list's energies can be several meV off.", "The polarisation is averaged over about 0.1 eV, and is negative since it favours the minority spin.", "This is the lowest state found from eight collinear starts. The list's distances and energies, per Ni, are from rougher runs with fewer k-points, on the structure relaxed from parallel spins. With the two compared states relaxed and with the full k-points, the best other state of short period (spins opposed in none of the pairs at 2.71 Å and all at 8.62 Å) lies 39 meV per Ni higher. An order that turns over less often, as with two layers up and two down, or unevenly, as with one spin in four, lies closer to parallel spins, at +20 meV per Ni with the full k-points, but isn't counted as the best other state. The list leaves out further states, from +68 up."]}}